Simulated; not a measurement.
{"formula": "SiS2", "space_group": "Ibam", "property": "point defect", "of": {"defect": "N on S's site"}, "method": {"name": "r²SCAN+rVV10 supercell at one k-point, searched from several starting structures in PBEsol, corrected for its size, and set against HSE06's band edges", "program": "VASP 6.6.1, with our DFT code for the band edges and the permittivity, and pydefect 0.10.1 for the correction", "known_error": "Twenty-four acceptors' levels were 0.26 eV from measured ones on average, and mostly too deep; formation energies were 0.5 eV off for Schottky and Frenkel pairs, nearly all in halides, and a like calculation of neutral oxygen vacancies was 0.8 eV off."}, "notes": ["Charges from +1 to −1 were calculated, in a supercell of 48 atoms whose images lie 11.0 Å apart. There, at one mean-value k-point, away from Γ, VASP relaxed six defect structures with PBEsol, and then, with r²SCAN+rVV10, the best at each charge that the defect held. A relaxation stops, often at its first step in the second functional, once it is predicted to gain under 4 meV more in the first or 8 meV in the second, and that gain is counted. One that runs out of steps may have up to 50 meV left. The size correction (after Kumagai and Oba) uses a static permittivity of 3.7 to 7.7 by axis.", "Only the nearest neighbours are listed, so longer bonds may be left out.", "The remaining notes are on the crystal's structure and ground state.", "The crystal lies 7 meV per atom above another structure of this formula, one from the Materials Project in space group P2_1/c, whose strongest bonds, judged by their lengths, form layers.", "A real form can lie above another if it is made at high pressure or temperature. DFT can also misrank two forms, as r²SCAN puts rutile above anatase, and hcp Co above bcc.", "The gap in r²SCAN+rVV10 is typically 20 to 30% too narrow, by our tests."], "caution": "Some of these results are doubtful; see the notes after them.", "values": {"stable_charges": null, "transition_levels": null, "formation_energy_with_fermi_level_at_valence_band_top_eV": null, "formation_energy_with_fermi_level_in_mid_gap_eV": null}, "structure": {"cell": {"a": 5.537, "b": 9.543, "c": 5.524}, "sites": [["Si", "4a", 0, 0, 0.25], ["S", "8j", 0.211, 0.1184, 0]], "relaxed_in": "r²SCAN+rVV10", "starting_structure": "a measured one from the Crystallography Open Database"}, "ground_state": {"method": "r²SCAN+rVV10", "program": "our DFT code", "energy_above_hull_meV_per_atom": 7, "magnetic_order": "none"}, "notes_on_the_results": {"notes": ["The band edges are HSE06's, by our DFT code, 3.8 eV apart. Aligned by the mean electrostatic potential, HSE06's valence-band top lies 0.45 eV below r²SCAN+rVV10's, and its conduction-band bottom 0.29 eV above r²SCAN+rVV10's, whose gap is 3.10 eV with the supercell's settings. Unless it is said below, a deep level stays put while those edges move, so its depth changes by that edge's shift.", "The defect's levels aren't settled, since at a charge of +1 the whole cell rearranged. Started from the same rearrangement, the perfect supercell gains nothing that matters in PBEsol, so the rearrangement is the defect's own, and reaches too far for this cell.", "The study goes on without counting those runs of the defect, so none of the numbers below is settled. As the Fermi level rises through the gap, the defect's charge goes from 0 to −1. (0/−1) lies 1.27 eV above the valence-band top and 2.57 eV below the conduction-band bottom. A missing state could only deepen the acceptor level.", "At a charge of −1, it has 2 Si at 1.68 Å, where S had 2 Si at 2.13 Å, and lies 0.4 Å off the site. At a charge of 0, with one unpaired electron and 54% of the atoms' spin on one N, it has 2 Si at 1.72 Å, where S had 2 Si at 2.13 Å, and lies 0.5 Å off the site.", "Formation energy, not settled: 2.34 eV with the Fermi level in mid-gap (2.99 eV at the valence-band top and 0.42 eV at the conduction-band bottom), under the conditions of growth that favour the defect most, with chemical potentials, counted from the elements at 0 K, of −1.03 eV for N and −0.24 eV for S, in equilibrium with N₂ gas at 1000 K and 1 bar and solid Si₃N₄ from the Materials Project.", "At a charge of 0 the defect can capture an electron from the conduction-band bottom, which frees 2.57 eV. Its luminescence isn't settled, since its levels aren't, so these numbers are only for information. The atoms then move, by 1.4 amu^½ Å in mass-weighted distance, and give 0.29 eV to phonons, so the emission peaks at 2.29 eV. Of that relaxation, 0.09 eV is the correction for the cell's size, mostly for the ions' polarisation beyond it. The motion and its forces are only those within the cell. By the forces that set off that motion, the phonons' mean energy is 78 meV, and so the Huang–Rhys factor is 3.6. That makes the band 0.35 eV wide at half its height in the cold, and 0.37 eV at 300 K. The two states' parabolas cross 4.6 eV up, which is the classical barrier to capture without light. Any error in HSE06's gap passes into these energies.", "At a charge of +1 at least one starting structure didn't settle, or rearranged the whole cell, and is left out.", "These further numbers aren't settled. Another state at a charge of +1 isn't counted, since the whole cell rearranged. If it is counted, then by r²SCAN+rVV10's own states, at +1, 0 and −1, (+1/0) lies 0.30 eV above the valence-band top."]}, "run_times": {"this_property": ["Our DFT code, r²SCAN single point, 2 runs (6 atoms): 6 s (72 k-points) and 8 s (245 k-points) on 4 vCPUs (AMD EPYC).", "Our DFT code, r²SCAN single point with band energies, 3 runs (6 atoms): from 6 s (72 k-points, bands at 18 k-points) to 11 s (72 k-points, bands at 97 k-points) on 4 vCPUs (AMD EPYC), summing to 24 s.", "Our DFT code, HSE06 single point with band energies (6 atoms, 32 k-points, bands at 2 k-points): 6 s on 16 vCPUs (AMD EPYC).", "Our DFT code, r²SCAN DFPT Γ-point phonons, permittivity and Born charges with their ground state (6 atoms, 72 k-points, further k-points of its own for the field's response): 10 s on 16 vCPUs (AMD EPYC).", "pydefect, finite-size charge corrections, 9 runs: 1 to 3 s each on 4 vCPUs (AMD EPYC), summing to 21 s.", "Its runs, timed or not, include those on the perfect crystal, and any on an element, but not those behind its hull of competing phases."]}}